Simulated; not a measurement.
{"formula": "Ag2HgSnTeS3", "space_group": "Cm", "property": "electronic permittivity and Born charges", "method": {"name": "HSE06 perturbation theory, with the ions held, on the structure from r²SCAN+rVV10", "program": "dft", "known_error": "In our tests of HSE06 on 19 crystals without moments, the electronic permittivity was typically 2% from the measured one, and at worst 35% too low."}, "notes": ["The structure's stability wasn't tested in HSE06.", "The remaining notes are on the crystal's structure and ground state.", "The ground state's two gaps alone don't show whether spin–orbit coupling has inverted the bands.", "r²SCAN+rVV10 puts Cu's and Ag's filled d levels too high, so such a compound's gap is typically 0.6 to 1.1 eV too narrow, and can close."], "caution": "Some of these results are doubtful; see the notes after them.", "structure": {"cell": {"a": 8.44, "b": 8.132, "c": 7.344, "beta": 124.21}, "sites": [["Ag", "4b", 0, 0.204, 0], ["Hg", "2a", 0.4547, 0, 0.4688], ["Sn", "2a", 0.9543, 0, 0.4653], ["Te", "2a", 0.3462, 0, 0.7582], ["S", "2a", 0.8293, 0, 0.6902], ["S", "4b", 0.3541, 0.2622, 0.2224]], "relaxed_in": "r²SCAN+rVV10", "starting_structure": "a calculated one from the Open Quantum Materials Database"}, "values": {"electronic_permittivity": null, "refractive_index": null, "principal_refractive_indices": null, "birefringence": null, "reflectance_below_the_gap": null, "electronic_polarisability_Å3_per_formula_unit": null, "electronic_permittivity_tensor": null, "born_charges_e": null}, "ground_state": {"method": "r²SCAN+rVV10", "program": "dft", "energy_above_hull_meV_per_atom": 49, "magnetic_order": "none"}, "notes_on_the_results": {"notes": ["The numbers that follow are only as calculated, and are too unsure to count as results. The response to a field didn't converge with the k-points of our usual mesh, and no finer one was run.", "Electronic permittivity ε∞, with the ions held: 6.96 along b, and from 7.24 to 7.49 in the plane of a and c, with a mean of 7.23. Well below the gap and above the vibrations, the mean gives a refractive index of 2.688, and the birefringence is 0.098.", "Born charges in e, as means over directions: Ag +1.18 (principal values +1.02, +1.19 and +1.33), Hg +2.70 (principal values +2.11, +2.99 and +3.00), Sn +3.10 (principal values +2.74, +3.27 and +3.28), Te −1.36 (principal values −2.02, −1.31 and −0.74), S1 −2.19 (principal values −3.31, −1.91 and −1.35), S2 −2.31 (principal values −3.18, −2.10 and −1.64).", "Where the gap without exact exchange is narrow or closed, as it is here, HSE06's electronic permittivity can be far off.", "Spin–orbit coupling may invert the bands, and these values, which leave it out, could then be far off."]}, "run_times": {"this_property": ["HSE06 single point (8 atoms, 36 k-points): 18 s on 16 vCPUs (AMD EPYC).", "HSE06 DFPT permittivity and Born charges with their ground state (8 atoms, 36 k-points): 23 min on 16 vCPUs (AMD EPYC).", "Together these used 6.3 vCPU-hours."]}}